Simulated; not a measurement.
{"formula": "Zr3PdPtAuZn3", "space_group": "P-6", "property": "optical response and colour of a metal", "method": {"name": "r²SCAN", "program": "dft", "known_error": "In our tests on 21 metals, its reflectance near 633 nm missed the measured one by 4 percentage points in the median, but by 19 to 28 in copper, TiN and AuAl₂, and in an earlier test by 38 in VN."}, "notes": ["The spectrum is that of independent particles, without local fields or spin–orbit coupling. The free electrons' damping isn't calculated, but taken as 0.1 eV. The transitions between bands are smeared by 0.1 eV, and their lifetimes, which would smooth peaks and dips, are left out.", "A reflectance is a flat surface's at normal incidence, and the colour is that of its mirror reflection in daylight. They and ε are means over polarisations. The film is free-standing and has that mean ε, and the sunlight is AM1.5G. The sphere is far smaller than the wavelength, and a value for a range is a mean over photon energy.", "The lowest plasmon is taken as the first energy at which ε₁ rises through zero with an ε₂ under 2, or under 5 if that zero is sharp. The strongest peak of energy loss can lie far higher. Over 8 eV ε₁ often grazes zero, so the plasmon can be many eV wide, and another zero could have counted. Its energy hasn't been tested against measurement."], "structure": {"cell": {"a": 7.266, "c": 3.457}, "sites": [["Zr", "3j", 0.068, 0.3362, 0], ["Pd", "1b", 0, 0, 0.5], ["Pt", "1d", "1/3", "2/3", 0.5], ["Au", "1e", "2/3", "1/3", 0], ["Zn", "3k", 0.3914, 0.3299, 0.5]], "relaxed_in": "r²SCAN", "starting_structure": "a calculated one from the Open Quantum Materials Database"}, "values": {"unscreened_plasma_energy_of_free_electrons_eV": 3.26, "least_unscreened_plasma_energy_over_polarisations_eV": 2.16, "polarisation_of_plasmon_and_onset": "along c", "lowest_plasmon_eV": 13.46, "interband_onset_eV": null, "reflectance_percent": {"450 nm": 54, "550 nm": 57, "633 nm": 62, "650 nm": 61}, "permittivity_at_633_nm": {"ε1": -1.9, "ε2": 30}, "interband_ε2": {"0.5 eV": 81, "0.75 eV": 45, "1 eV": 25, "1.25 eV": 24, "1.5 eV": 26, "2 eV": 28, "3 eV": 12, "5 eV": 9.1}, "plasmonic_quality_−ε1/ε2_at_633_nm": 0.06, "colour_CIELAB": {"L*": 81, "a*": 1, "b*": 4, "C*": 4}, "sunlight_absorbed_by_an_opaque_piece_percent": 42, "daylight_through_a_10_nm_film_percent": 19, "width_of_hyperbolic_range_eV": 0.0, "absorption_of_a_small_sphere_in_water_um2_per_um3": {"400 to 700 nm": 15, "700 to 1350 nm": 4.7}, "mean_interband_ε2_from_800_to_2500_nm": 36}, "ground_state": {"method": "r²SCAN", "program": "dft", "energy_above_hull_meV_per_atom": 7, "magnetic_order": "none"}, "notes_on_the_results": {"notes": ["The free electrons' plasma energy is 3.26 eV (2.2 across c and 4.7 along c). The plasmon is given for light polarised along c, where the crystal conducts best. That polarisation's ε₁ first rises through zero at 1.30 eV, but with an ε₂ of 18 that is too damped to count as a plasmon. The lowest zero that is sharp, or has little loss, is the plasmon at 13.46 eV.", "Up to 8 eV, the mean ε₂ of the transitions between bands has a local peak of 32 at 1.8 eV. For light polarised along c, the ε₂ of the transitions between bands is already over 1 at 0.3 eV, the lowest energy that is looked at, so no onset is given. A clear window, in which it stays under 1 just above the plasmon, is looked for only where the plasmon lies under 5 eV.", "At 633 nm, by axis, ε is 0.46 + 33i across c and −6.5 + 26i along c.", "The absorption of a small sphere of it in water has no strong, clear peak between 0.5 and 5 eV, but rises to 50 μm² per μm³ by 5 eV. The sphere's plasmon needs ε₁ near −3.5 and a small ε₂.", "From 4.26 eV to 5.27 eV, ε₁ is negative for one polarisation and positive for another, and that is the widest of several such stretches. But to count as hyperbolic it has to be larger in size than ε₂ in both, and no such range is 0.05 eV wide. Within that stretch it comes nearest at 5.08 eV, where ε is 1.0 + 9.0i across c and −1.6 + 9.5i along c."]}, "run_times": {"this_property": ["r²SCAN single point with independent-particle optics (9 atoms, 468 k-points, 138 bands, k·p interpolation between the k-points): 91 s on 4 vCPUs (AMD EPYC)."]}}